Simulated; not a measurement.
{"fragment": "CH", "formula": "CH", "face": "Ni₂Al₃(10-11)", "about": "Part of a network of reactions for the thermal atomic layer deposition of Ni2Al3 on itself. The slab was cut from the crystal at rev-vdW-DF2's lattice (a = 4.023, c = 4.895 Å), and is 8.5 Å thick, with its lowest 56% of atoms held and Al outermost. In rev-vdW-DF2 it had the lowest surface energy of 27 endings of 9 low-index faces that aren't polar, each in its smallest cell, at chemical potentials midway between those of the film's equilibria with its two neighbouring solids. In rev-vdW-DF2's tests of this slab with Cl, CO and an adatom, a finer k-mesh than the energies' moved an energy of adsorption by up to 0.01 eV (0.9%), a wider cell (where the site was the same) by 0.01 eV (0.9%), and more held layers by 0.04 eV (2.9%), where the percentages are of those energies' mean size.", "method": "Plane-wave PAW DFT. rev-vdW-DF2 made the structures and vibrations, from starts that learned potentials proposed, and r²SCAN+rVV10, optB88-vdW and RPBE are single points on those structures. optB88-vdW is close kin to rev-vdW-DF2, so their agreement shows little, and RPBE has no dispersion, so it binds large fragments too weakly. A star marks what is adsorbed. Each fragment is alone in its cell on a clean face, where a film that grows is crowded and rough. Energies are electronic, with no zero-point energy unless they say so. The slab is Al60Ni30, with its lowest 50 atoms held, in a cell of 1.21 nm² by 22.5 Å, with a dipole correction. Its k-mesh is 2×2 shifted for structures and 3×3 for energies, which are extrapolated from a Gaussian smearing of 0.2 eV. Each energy had a search for lower electronic states. rev-vdW-DF2's also tested for a magnet, and the other methods have spin only where it found one. Free molecules and solids were relaxed in rev-vdW-DF2 too, in cells and meshes of their own, and each method has one cutoff for them and the slab. Atoms count as bonded within 1.22 times the sum of their covalent radii plus 0.1 Å, and hollows of different stacking aren't told apart. Wavenumbers are with the slab held still, so by the reduced mass the stretch of a bond to one of its atoms is too low, by up to about half where that atom is much the lighter.", "search": "The learned potential PET-MAD relaxed 32 starts, which were made by docking it at random sites. It then tried 16 changes to the lowest. Another learned potential relaxed 48 more starts. DFT relaxed 2 of the proposed structures.", "known_errors": ["Against 9 binding energies of H, O and small molecules on Ru, Rh and Ir, derived from measurements, the mean absolute error was 0.33 eV (29% of the mean size) in rev-vdW-DF2, 0.49 (43%) in r²SCAN+rVV10, 0.33 (29%) in optB88-vdW and 0.29 (25%) in RPBE. In rev-vdW-DF2, all of them were too strong. RPBE's error is mostly that of NH₃ and two alkanes, which it binds too weakly or not at all. In rev-vdW-DF2, 7 differences between them of over 0.2 eV (0.61 on average) were 25% off, and 100% had the right sign. So rev-vdW-DF2 missed our pass mark (0.2 eV and 25%, with differences under 50% off and 85% right in sign). Trends between faces are barely tested. No measured case had a halogen, a precursor or a large ligand, or was on Mo or a compound.", "A random 75 early fragments were searched again, about three times as hard and from another seed. In rev-vdW-DF2 that found a state over 0.1 eV lower (3% of a mean formation energy) in 6 of them, by at most 0.8 eV. The larger ones among them had had about 50 to 65 starts on PET-MAD, where later ones have 112."], "formation_energy_eV": {"reaction": "CH4(g) → CH* + 1.5 H2(g)", "rev-vdW-DF2": 0.09, "r²SCAN+rVV10": 0.0, "optB88-vdW": 0.03, "RPBE": 0.41, "range": "0.41 eV, 309% of their mean size (0.09 eV without RPBE)", "signs": "too near zero to tell"}, "in_rev-vdW-DF2": {"bonded": "C to 4 Al", "bonds_to_the_slab_Å": {"C1–Al(s)": [2.04, 2.06, 2.11, 2.11]}, "own_bonds_Å": {"C1–H2": 1.1}, "bader_charge_e": -2.29, "bader_charges_e": {"C1": -2.32, "H2": 0.03}, "work_function_eV": {"clean": 3.87, "with_it": 3.76}, "largest_move_of_a_slab_atom_Å": 0.09, "wavenumbers_cm-1": "420 449 484 720 738 2957", "poses_and_their_eV_above_it_on_the_structures_mesh": [["C to 4 Al", 0.0], ["C to 4 Al and 1 Ni", 1.31]], "structure_Å": "C1 0.00 0.00 0.88; H2 0.02 0.03 1.99; Al(s) 1.66 -0.99 0.02; Al(s) -1.66 0.99 0.02; Al(s) 0.95 1.59 -0.02; Al(s) -0.94 -1.58 -0.01"}, "run_times": ["a search for a fragment's poses with the learned potential PET-MAD (92 atoms): 137 s on 16 vCPUs (AMD EPYC).", "relaxations with a learned potential, and not DFT (92 atoms): 2 s on one shared H100.", "rev-vdW-DF2 relaxation of a slab, 3 runs (90 to 92 atoms): 31 to 77 s each on 16 vCPUs (AMD EPYC).", "rev-vdW-DF2 single point on a slab, with a search for lower electronic states, 3 runs (90 to 92 atoms): 27 to 378 s each on 16 vCPUs (AMD EPYC, Intel Xeon).", "r²SCAN+rVV10 single point on a slab, with a search for lower electronic states, 2 runs (90 to 92 atoms): 115 to 142 s each on 16 vCPUs (AMD EPYC, Intel Xeon).", "optB88-vdW single point on a slab, with a search for lower electronic states, 2 runs (90 to 92 atoms): 32 to 38 s each on 16 vCPUs (AMD EPYC).", "RPBE single point on a slab, with a search for lower electronic states, 2 runs (90 to 92 atoms): 39 s each on 16 vCPUs (AMD EPYC).", "rev-vdW-DF2 force constants of an adsorbate by finite differences in the DFT code (92 atoms): 335 s on 16 vCPUs (Intel Xeon)."]}